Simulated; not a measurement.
{"formula": "Ga4SiO8", "space_group": "C2/m", "property": "point defect", "of": {"defect": "Si on Ga's site", "site": ["Ga", "4i", 0.461, 0, 0.2774]}, "method": {"name": "r²SCAN supercell at one k-point, searched from several starting structures in PBEsol, corrected for its size, and set against HSE06's band edges", "program": "VASP 6.6.1, with our DFT code for the band edges and the permittivity, and pydefect 0.10.1 for the correction"}, "notes": ["Charges from +1 to −1 were calculated, in a supercell of 78 atoms whose images lie 9.6 Å apart. There, at one mean-value k-point, away from Γ, VASP relaxed twelve defect structures with PBEsol, and then, with r²SCAN, the best at each charge that the defect held. A relaxation stops, often at its first step in the second functional, once it is predicted to gain under 4 meV more in the first or 8 meV in the second, and that gain is counted. One that runs out of steps may have up to 50 meV left. The size correction (after Kumagai and Oba) uses a static permittivity of 8.8 to 12.5 by axis. Of two sites it is on the one that is lowest at a charge of +1, by 0.54 eV in PBEsol. Its other charges were started only there, and on another site its levels may differ.", "The remaining notes are on the crystal's structure and ground state.", "The gap in r²SCAN is typically 20 to 30% too narrow, by our tests."], "caution": "Some of these results are doubtful; see the notes after them.", "values": {"host_band_gap_eV": 4.59, "stable_charges": [1, 0], "transition_levels": [{"charges": "+1/0", "above_valence_band_eV": 4.55, "below_conduction_band_eV": 0.04, "kind": "shallow donor"}], "formation_energy_with_fermi_level_at_valence_band_top_eV": {"+1": -3.09, "0": 1.46}, "formation_energy_with_fermi_level_in_mid_gap_eV": -0.79, "growth_for_these_energies": {"favours_the_defect": "most", "chemical_potentials_from_elements_at_0_K_eV": {"Si": -2.35, "Ga": -0.18}, "in_equilibrium_with": ["the phases into which the crystal would decompose, in its place", "solid Ga₂O₃ from the Materials Project", "solid SiO₂ from the Materials Project", "solid GaO from our own calculations"]}, "opposite_growth": {"chemical_potentials_from_elements_at_0_K_eV": {"Si": -6.86, "Ga": -3.57}, "in_equilibrium_with": ["the phases into which the crystal would decompose, in its place", "O₂ gas at 1000 K and 1 bar", "solid Ga₂O₃ from the Materials Project", "solid SiO₂ from the Materials Project"], "adds_to_formation_energy_eV": 1.13}}, "structure": {"cell": {"a": 12.291, "b": 2.942, "c": 9.311, "beta": 126.2}, "sites": [["Ga", "4i", 0.2435, 0, 0.6434], ["Ga", "4i", 0.461, 0, 0.2774], ["Si", "2a", 0, 0, 0], ["O", "4i", 0.1156, 0, 0.7031], ["O", "4i", 0.1523, 0, 0.2066], ["O", "4i", 0.3544, 0, 0.5367], ["O", "4i", 0.4447, 0, 0.0681]], "relaxed_in": "r²SCAN", "starting_structure": "a calculated one from the Alexandria database"}, "ground_state": {"method": "r²SCAN", "program": "our DFT code", "energy_above_hull_meV_per_atom": 65, "magnetic_order": "none"}, "notes_on_the_results": {"notes": ["Aligned by the mean electrostatic potential, HSE06's valence-band top lies 0.88 eV below r²SCAN's, and its conduction-band bottom 0.33 eV above r²SCAN's, whose gap is 3.38 eV with the supercell's settings. Unless it is said below, a deep level stays put while those edges move, so its depth changes by that edge's shift.", "The level (+1/0) is shallow: no deeper state of its electron was found by a search that began in PBEsol, and a hydrogen-like model with a calculated band mass of 0.32 free-electron masses binds it by roughly 0.04 eV.", "At a charge of +1, it has 4 O at 1.64 to 1.67 Å, where Ga had 4 O at 1.81 to 1.87 Å.", "These energies put the crystal 65 meV per atom above its competing phases of other formulas, so it is taken as level with them, which narrows the chemical potentials' range or fixes them.", "At a charge of −1 the extra electrons spread widely from each of the search's usual starting structures that settled in PBEsol, whose conduction band lies too low. So four distorted starting structures were relaxed again at a k-point where that band lies 0.96 eV higher. The lowest structure that kept those electrons localised was relaxed in r²SCAN at the usual k-point, and kept them there too.", "With the Fermi level at the valence-band top, the formation energy is 7.29 eV at a charge of −1. By these runs that charge is never stable, and in a larger cell the defect may not keep it.", "O₂ is taken as no richer than at 1000 K and 1 bar, and all else is at 0 K. With the Fermi level less than 3.09 eV above the valence-band top its energy is below zero, so it would form until it had pushed the Fermi level back. No growth is in equilibrium with so unstable a crystal. Its own atoms' chemical potentials are on average 0.07 eV higher than those that are used, and one element's may be many times that, which would shift the formation energies, but not the levels.", "Only the nearest neighbours are listed, so longer bonds may be left out. HSE06 often makes so wide a gap too narrow, by a few tenths of an eV or, in the widest, by over 2 eV, so levels may lie further from one edge or both than is given, and one just inside the true gap may be missed. The edges' error also passes into the formation energies of charged states, and of those with a shallow or localised carrier."], "on_the_method": {"known_error": "This sort of defect wasn't checked systematically, but donors' levels deeper than 0.1 eV were 0.4 eV from measured ones on average, and anion vacancies' 0.6 eV; formation energies were 0.5 eV off for Schottky and Frenkel pairs, nearly all in halides, and a like calculation of neutral oxygen vacancies was 0.8 eV off."}}, "run_times": {"this_property": ["Our DFT code, r²SCAN single point (13 atoms, 81 k-points): 6 s on 4 vCPUs (AMD EPYC).", "Our DFT code, HSE06 single point with band energies (13 atoms, 48 k-points, bands at 1 k-point): 34 s on 16 vCPUs (AMD EPYC).", "Our DFT code, r²SCAN single point with band energies (13 atoms, 144 k-points, bands at 4 k-points): 9 s on 4 vCPUs (AMD EPYC).", "Our DFT code, r²SCAN DFPT Γ-point phonons, permittivity and Born charges with their ground state (13 atoms, 81 k-points, further k-points of its own for the field's response): 24 s on 16 vCPUs (AMD EPYC).", "pydefect, finite-size charge corrections, 12 runs: 2 to 3 s each on 4 vCPUs (AMD EPYC), summing to 27 s.", "Its runs, timed or not, include those on the perfect crystal, and any on an element, but not those behind its hull of competing phases."]}}